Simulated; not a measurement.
{"formula": "Ba2Zn2In", "space_group": "Cmmm", "property": "orbital make-up of the electronic states", "method": {"name": "r²SCAN, with Löwdin's projections of the states", "program": "our DFT code", "known_error": "In our tests on 61 crystals, our DFT code and VASP agreed within 0.05 eV on a centre and 1 point on a share nine times in ten, but another choice of orbitals often changes a share by 10 to 60% of itself, and typically moves a centre by 0.1 eV, or by 0.3 for an early metal's d and 0.7 for a metal's p."}, "notes": ["Our DFT code projects the states on free atoms' orbitals, made orthogonal by Löwdin's method, and our own script averages over energy, so counts and shares are approximate.", "A shell's centre is the mean energy of the middle 80% of its filled states, over all its element's atoms, and its marks are the means around their 10% and 90% points. Its count includes its share of the bonds, so a formally empty shell has one too.", "In our tests against measurement (in arXiv:1505.05245 and arXiv:2007.11150), r²SCAN put the d states of Zn and Cd 1.6 to 3.2 eV too high.", "Energies are from the Fermi level, and states are counted down to −17 eV. A shell may have gaps between its marks, so its centre is a mean and needn't be a level. Weight in a distant band can pull a mark far out, and the centre too.", "Densities of states are of both spins, and are converged to about 5%, except beside narrow peaks and in dips. Those at the Fermi level are averaged over about 0.1 eV, so beside a steep edge they take in its tail.", "The rest of the states lies in shells that aren't named, such as most elements' outer s, or in no orbital, as between the atoms. Most metals' empty p shells aren't projected on, so their neighbours' counts and shares take in part of that weight.", "The empty d shell of Ba is projected on for the shares, and not for the counts.", "The d shell of Ba is wide enough to take in part of the neighbours' states, so its weight at the Fermi level can be too high.", "These states are calculated without spin–orbit coupling, which would split Ba 5p and In 5p."], "structure": {"cell": {"a": 4.483, "b": 16.497, "c": 4.401}, "sites": [["Ba", "4i", 0, 0.119, 0], ["Zn", "4j", 0, 0.2859, 0.5], ["In", "2c", 0.5, 0, 0.5]], "relaxed_in": "r²SCAN", "starting_structure": "a calculated one from the Alexandria database"}, "values": {"filled_shells": {"Ba 5p": {"electrons_per_atom": 6.0, "centre_eV": -14.03, "lower_mark_eV": -14.3, "upper_mark_eV": -13.8}, "Zn 3d": {"electrons_per_atom": 10.0, "centre_eV": -7.47, "lower_mark_eV": -7.9, "upper_mark_eV": -7.1}, "In 5s": {"electrons_per_atom": 1.7, "centre_eV": -4.98, "lower_mark_eV": -5.7, "upper_mark_eV": -3.3}, "In 5p": {"electrons_per_atom": 2.9, "centre_eV": -1.01, "lower_mark_eV": -4.7, "upper_mark_eV": -0.2}}, "states_at_the_fermi_level_per_eV_per_atom": 0.62, "mean_states_per_eV_per_atom_in_ranges_from_the_fermi_level": {"−1.5 to 0 eV": 0.65, "−0.3 to 0 eV": 0.64, "0 to 0.3 eV": 0.72, "0 to 1.5 eV": 0.76}, "shares_at_the_fermi_level_percent": {"Ba 5d": 44, "In 5p": 27, "In 5s": 1, "the rest": 28}, "states_at_the_fermi_level_per_eV_per_atom_of_its_element": {"Ba 5d": 0.69, "Zn 3d": 0.005, "In 5s": 0.036, "In 5p": 0.83}}, "ground_state": {"method": "r²SCAN", "program": "our DFT code", "energy_above_hull_meV_per_atom": 65, "magnetic_order": "none"}, "notes_on_the_results": {"notes": ["Within 1.5 eV of the Fermi level the density of states, per eV and atom and averaged over about 0.1 eV, is highest (0.92) at +0.90 eV. Within 1.5 eV of the Fermi level it is lowest (0.34) at the lower end of that range.", "The remaining notes are on the crystal's structure and ground state.", "Another structure of this formula, one from Alexandria in space group Immm, lies 23 meV per atom below the crystal."]}, "run_times": {"this_property": ["Our DFT code, r²SCAN single point with density of states, 2 runs (5 atoms, 8×8×8 k-mesh, 15×15×15 k-mesh for the density of states): 23 to 24 s each on 16 vCPUs (AMD EPYC).", "Of these, the runs added for the analysis of the shells (methods run: r²SCAN) used 6.4 vCPU-minutes.", "Of these, the runs added for the analysis of the Fermi level (methods run: r²SCAN) used 6.1 vCPU-minutes.", "A calculation may also rest on runs that weren't added for it."]}}